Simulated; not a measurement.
{"formula": "Ag2GeO2F2", "space_group": "C2/m", "property": "infrared spectrum", "method": {"name": "r²SCAN, from the harmonic vibrations at Γ and the Born charges", "program": "dft", "known_error": "In our tests of r²SCAN on 200 measured infrared and Raman lines of 41 crystals, half of the frequencies were within 1.6% and nine in ten within 7%, soft ones worst, but no intensity was compared with a measurement."}, "notes": ["By symmetry, the optical modes are 6Ag + 3Bg, seen in Raman spectra alone; and 3Au + 6Bu, seen in infrared spectra alone.", "Only a few kinds of bond are examined in naming a mode's motion, so it may also stretch others.", "The lines are at their harmonic, transverse frequencies, and a negative one is imaginary. Stability away from Γ wasn't calculated. Intensities are areas, averaged over directions and for a mole of the formula as it's written. A relative one has the largest as 100, and is null where symmetry forbids the line. Brackets give the direction of the field that is absorbed. Only the main shares of the kinetic energy are given.", "The remaining notes are on the crystal's structure and ground state.", "r²SCAN puts Cu's and Ag's filled d levels too high, so such a compound's gap is typically 0.8 to 1.5 eV too narrow, and can close."], "caution": "Some of these results are doubtful; see the notes after them.", "values": {"infrared_active_lines": 9, "strongest_line_cm-1": null, "as_calculated_for_the_unstable_structure": {"strongest_line_cm-1": 474, "its_intensity_km_per_mol": 827, "total_intensity_km_per_mol": 2876, "highest_polar_longitudinal_frequency_cm-1": 624, "lines": [{"frequency_cm-1": -46, "symmetry": "Au (∥ b)", "relative_intensity": 7, "raman_active": false, "kinetic_energy": "Ag 40%, Ge 30%, F 16%"}, {"frequency_cm-1": -30, "symmetry": "Bg", "relative_intensity": null, "raman_active": true, "kinetic_energy": "Ag 100%"}, {"frequency_cm-1": 74, "symmetry": "Ag", "relative_intensity": null, "raman_active": true, "kinetic_energy": "Ag 73%, F 21%"}, {"frequency_cm-1": 105, "symmetry": "Ag", "relative_intensity": null, "raman_active": true, "kinetic_energy": "Ag 69%, F 21%"}, {"frequency_cm-1": 117, "symmetry": "Bu (⊥ b)", "relative_intensity": 15, "raman_active": false, "kinetic_energy": "Ag 39%, Ge 24%, F 21%"}, {"frequency_cm-1": 163, "symmetry": "Ag", "relative_intensity": null, "raman_active": true, "kinetic_energy": "Ag 58%, F 29%"}, {"frequency_cm-1": 199, "symmetry": "Bu (⊥ b)", "relative_intensity": 17, "raman_active": false, "kinetic_energy": "Ag 39%, Ge 34%, O 16%"}, {"frequency_cm-1": 207, "symmetry": "Bg", "relative_intensity": null, "raman_active": true, "kinetic_energy": "F 100%"}, {"frequency_cm-1": 212, "symmetry": "Au (∥ b)", "relative_intensity": 20, "raman_active": false, "kinetic_energy": "F 71%, Ge 28%"}, {"frequency_cm-1": 296, "symmetry": "Bu (⊥ b)", "relative_intensity": 11, "raman_active": false, "kinetic_energy": "F 74%, Ge 15%"}, {"frequency_cm-1": 371, "symmetry": "Bg", "relative_intensity": null, "raman_active": true, "kinetic_energy": "O 100%", "motion": "stretches Ge–O"}, {"frequency_cm-1": 390, "symmetry": "Ag", "relative_intensity": null, "raman_active": true, "kinetic_energy": "O 71%, F 29%"}, {"frequency_cm-1": 403, "symmetry": "Bu (⊥ b)", "relative_intensity": 74, "raman_active": false, "kinetic_energy": "Ge 49%, O 36%", "motion": "stretches Ge–F"}, {"frequency_cm-1": 469, "symmetry": "Ag", "relative_intensity": null, "raman_active": true, "kinetic_energy": "F 94%", "motion": "stretches Ge–F"}, {"frequency_cm-1": 474, "symmetry": "Au (∥ b)", "relative_intensity": 100, "raman_active": false, "kinetic_energy": "O 75%, Ge 22%", "motion": "stretches Ge–O"}, {"frequency_cm-1": 477, "symmetry": "Bu (⊥ b)", "relative_intensity": 23, "raman_active": false, "kinetic_energy": "F 57%, O 37%", "motion": "stretches Ge–F"}, {"frequency_cm-1": 520, "symmetry": "Bu (⊥ b)", "relative_intensity": 80, "raman_active": false, "kinetic_energy": "O 66%, Ge 31%", "motion": "stretches Ge–O"}, {"frequency_cm-1": 654, "symmetry": "Ag", "relative_intensity": null, "raman_active": true, "kinetic_energy": "O 95%", "motion": "stretches Ge–O"}]}}, "structure": {"cell": {"a": 10.661, "b": 2.803, "c": 6.484, "beta": 118.59}, "sites": [["Ag", "4i", 0.1542, 0, 0.6872], ["Ge", "2a", 0, 0, 0], ["O", "4i", 0.3996, 0, 0.0495], ["F", "4i", 0.1359, 0, 0.3203]], "relaxed_in": "r²SCAN", "starting_structure": "a calculated one from the Alexandria database"}, "ground_state": {"method": "r²SCAN", "program": "dft", "energy_above_hull_meV_per_atom": 32, "magnetic_order": "none"}, "notes_on_the_results": {"notes": ["The second strongest line, at 520 cm⁻¹, is 80% as strong as the strongest, so a small error could make them change places. No line or strength counts as a value, since the structure is unstable.", "The Born charges, as means over directions and each element's atoms, are 1.40 for Ag, 3.90 for Ge, −1.97 for O and −1.38 for F. A line's dipole needn't follow from the mean Born charges, since their principal values run from 1.05 to 1.85 for Ag, from −2.36 to −1.33 for O and from −1.93 to −0.91 for F.", "An imaginary frequency means that in r²SCAN the crystal would distort along that vibration. Moving the atoms along the vibration at 46i cm⁻¹ would lower the space group to C2."]}, "run_times": {"this_property": ["r²SCAN DFPT Γ-point phonons, permittivity and Born charges with their ground state (7 atoms, 288 k-points, further k-points of its own for the field's response): 71 s on 16 vCPUs (Intel Xeon)."]}}